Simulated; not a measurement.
{"formula": "SrNi5In", "space_group": "R-3m", "property": "electric field gradients and quadrupole couplings", "method": {"name": "r²SCAN", "program": "our DFT code", "known_error": "In our tests on 74 crystals, none a known magnet or with a U, 83 quadrupole couplings lay typically 10% from the measured ones, but small ones can be far off, and in four salts with nearly degenerate d orbitals Fe's Mössbauer splittings were mostly 1.6 to 3 times too large."}, "notes": ["The gradients are for atoms at rest. Vzz is the tensor's principal value of largest size. A coupling is the size of eQVzz/h, for the isotope's tabulated quadrupole moment Q (Stone, IAEA, INDC(NDS)-0833, 2021). A site's number counts its element's sites in the structure's order.", "Spin–orbit coupling is left out, which can move the gradients at and beside In. In our tests it moved some heavy elements' by next to nothing, and Bi's in Bi₂Se₃ by over half.", "The gradients are those of the magnetic state, whose order, uneven filling of the orbitals or slight distortion can give a site a gradient or an asymmetry that the structure's symmetry forbids. Where it makes a site's atoms differ, the largest is given. An NQR line leaves out the hyperfine field of that order, which would split it.", "The remaining notes are on the crystal's structure and ground state.", "r²SCAN can give a metal moments that are too large, or that the real one lacks, and can choose the wrong order."], "caution": "Some of these results are doubtful; see the notes after them.", "values": {"sites": {"Sr1": {"Vzz_1e21_V_per_m2": -0.09, "asymmetry": 0.0, "isotope": "87Sr", "quadrupole_coupling_size_MHz": 0.662, "highest_NQR_line_MHz": 0.11}, "Sr2": {"Vzz_1e21_V_per_m2": 2.38, "asymmetry": 0.0, "isotope": "87Sr", "quadrupole_coupling_size_MHz": 17.5, "highest_NQR_line_MHz": 2.92}, "Ni1": {"Vzz_1e21_V_per_m2": 0.35, "asymmetry": 0.0, "isotope": "61Ni", "quadrupole_coupling_size_MHz": 1.36, "highest_NQR_line_MHz": 0.68}, "Ni2": {"Vzz_1e21_V_per_m2": -0.07, "asymmetry": 0.0, "isotope": "61Ni", "quadrupole_coupling_size_MHz": 0.293, "highest_NQR_line_MHz": 0.147}, "Ni3": {"Vzz_1e21_V_per_m2": -1.86, "asymmetry": 0.36, "isotope": "61Ni", "quadrupole_coupling_size_MHz": 7.28, "highest_NQR_line_MHz": 3.72}, "In": {"Vzz_1e21_V_per_m2": -0.7, "asymmetry": 0.0, "Vzz_axis": "along c (towards a neighbouring Ni)", "isotope": "115In", "quadrupole_coupling_size_MHz": 13.1, "highest_NQR_line_MHz": 2.18}}}, "structure": {"cell": {"a": 4.926, "c": 29.732}, "sites": [["Sr", "3a", 0, 0, 0], ["Sr", "3b", 0, 0, 0.5], ["Ni", "6c", 0, 0, 0.1657], ["Ni", "6c", 0, 0, 0.2989], ["Ni", "18h", 0.1662, 0.8338, 0.9004], ["In", "6c", 0, 0, 0.3894]], "relaxed_in": "r²SCAN", "starting_structure": "a calculated one, made by putting other elements into a structure from the Materials Project or the Crystallography Open Database and relaxing it with the learned potential PET-OMat"}, "ground_state": {"method": "r²SCAN", "program": "our DFT code", "energy_above_hull_meV_per_atom": 92, "magnetic_order": "antiferromagnetic", "kind_of_order_is_decided_in_this_method": false}, "notes_on_the_results": {"notes": ["By Löwdin's projections, In's p orbital along the axis of Vzz holds 0.79 electrons, and the two across it 0.80 each on average. These counts move charge from anions to cations, so they compare only between sites with like neighbours, and to about 0.03 electron. In our tests an imbalance of under 0.2 electron followed the gradient poorly.", "The gradient at Ni1, Ni2 and Ni3 is less sure than the known error says. In our repeats of gradients over 0.3 × 10²¹ V/m² that passed our other checks, our DFT code's and VASP's sizes differed by over a quarter at 17 of 48 sites of Ni and 12 of 44 of Ir, against 4% of all others.", "At Sr1, Sr2, Ni1, Ni2 and Ni3, a coarser mesh of k-points may change the gradient by up to a quarter, or by 0.04 × 10²¹ V/m² where it is small.", "The remaining notes are on the crystal's structure and ground state.", "The magnetic order is undecided, since the lowest states are too close to rank with confidence."]}, "run_times": {"this_property": ["Our DFT code, r²SCAN single point with electric field gradients, 2 runs (28 atoms, spin-polarised): 73 s (169 k-points) and 74 s (242 k-points) on 16 vCPUs (AMD EPYC).", "Our DFT code, r²SCAN single point (28 atoms, 200 k-points, spin-polarised): 73 s on 16 vCPUs (AMD EPYC).", "Together these used 59 vCPU-minutes."]}}